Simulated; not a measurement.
{"formula": "Fe4Ti2O9", "space_group": "Cc", "property": "magnetic ground state among collinear orders", "method": {"name": "r²SCAN+U (U = 2.5 eV on Fe and 1.4 eV on Ti)", "program": "dft", "known_error": "On oxides and halides with a U in our tests, it told rightly whether a magnet has a net moment or is an antiferromagnet in 158 of 184, missed measured ordered moments by 0.3 μB on average, and gave an order to 10 of 11 that really have none. Its competing phases and elements may have used any of our builds. Put on one zero, their energies agreed within 0.13 meV per atom in nine of ten, but about one magnetic run in fifty ended in another state."}, "notes": ["The moments are spins alone, and a site's is that within a sphere whose radius is about 0.4 of its atom's shortest bond.", "A label such as Fe1 counts that element's sites, in the structure's order.", "In our tests on oxides, the gap in r²SCAN with a U missed measured ones by 0.5 eV on average, and was about as often too wide as too narrow."], "caution": "Some of these results are doubtful; see the notes after them.", "structure": {"cell": {"a": 9.684, "b": 5.086, "c": 12.725, "beta": 93.93}, "sites": [["Fe", "4a", 0, 0.0061, 0], ["Fe", "4a", 0.0555, 0.0017, 0.2379], ["Fe", "4a", 0.1686, 0.4892, 0.832], ["Fe", "4a", 0.3406, -0.0125, 0.6649], ["Ti", "4a", 0.2189, 0.4895, 0.5707], ["Ti", "4a", 0.3863, 0.0024, 0.3955], ["O", "4a", 0.019, 0.1885, 0.8665], ["O", "4a", 0.0783, 0.3472, 0.4776], ["O", "4a", 0.1388, 0.1827, 0.0962], ["O", "4a", 0.191, 0.2959, 0.6889], ["O", "4a", 0.245, 0.1325, 0.3085], ["O", "4a", 0.3121, 0.3283, 0.9356], ["O", "4a", 0.3573, 0.1987, 0.5215], ["O", "4a", 0.409, 0.3731, 0.1356], ["O", "4a", 0.481, 0.1579, 0.7739]], "relaxed_in": "r²SCAN+U (U = 2.5 eV on Fe and 1.4 eV on Ti)", "starting_structure": "a calculated one from the Materials Project"}, "values": {"magnetic_order": "antiferromagnetic", "kind_of_order_is_decided_in_this_method": true, "net_moment_μB_per_formula_unit": 0.0, "site_moments_μB": {"Fe1": [3.91, -3.91], "Fe2": [3.9, -3.9], "Fe3": [3.42, -3.42], "Fe4": [3.35, -3.35], "Ti1": [0.04, -0.04], "Ti2": [0.05, -0.05], "O2": [0.07, -0.07], "O3": [0.12, -0.12], "O4": [0.05, -0.05], "O5": [0.05, -0.05], "O6": [0.03, -0.03], "O7": [0.06, -0.06], "O8": [0.14, -0.14], "O9": [0.13, -0.13]}, "list_of_orders": [{"order": "the ground state's order (spins opposed in none of the Fe2–Fe3 pairs at 2.96 Å, all of the Fe2–Fe4 pairs at 2.97 Å, none of the Fe1–Fe2 pairs at 3.04 Å and all of the Fe2–Fe4 pairs at 3.37 Å)", "energy_meV_per_magnetic_atom": -67}, {"order": "spins opposed in none of the Fe2–Fe3 pairs at 2.96 Å, none of the Fe2–Fe4 pairs at 2.97 Å, none of the Fe1–Fe2 pairs at 3.04 Å and all of the Fe2–Fe4 pairs at 3.37 Å", "energy_meV_per_magnetic_atom": -56}, {"order": "spins opposed in none of the Fe2–Fe3 pairs at 2.96 Å, all of the Fe2–Fe4 pairs at 2.97 Å, all of the Fe1–Fe2 pairs at 3.04 Å and all of the Fe2–Fe4 pairs at 3.37 Å", "energy_meV_per_magnetic_atom": -52}, {"order": "spins opposed in all of the Fe2–Fe3 pairs at 2.96 Å, all of the Fe2–Fe4 pairs at 2.97 Å, none of the Fe1–Fe2 pairs at 3.04 Å and all of the Fe2–Fe4 pairs at 3.37 Å", "energy_meV_per_magnetic_atom": -32}, {"order": "parallel spins", "energy_meV_per_magnetic_atom": 0}]}, "ground_state": {"method": "r²SCAN+U", "program": "dft", "energy_above_hull_meV_per_atom": 27}, "notes_on_the_results": {"notes": ["By their coarse meshes of k-points, the list's energies can be several meV off.", "Spins are parallel out to 2.95 Å, and opposed in all of the Fe2–Fe4 pairs at 2.97 Å and in none of the Fe2–Fe3 pairs at 3.03 Å.", "This is the lowest state found from 66 collinear starts. The list's distances and energies, per Fe, are from rougher runs with fewer k-points, on the structure relaxed from parallel spins. With the two compared states relaxed and with the full k-points, this state lies 71 meV per Fe below parallel spins. The list leaves out further states, from −52 up.", "The electrons with a U may settle in several states, and this is the lowest that a search found in this cell."]}}